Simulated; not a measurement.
{"film": "amorphous In–Ga–Zn oxide (In:Ga:Zn = 3:1:2)", "defect": "one added H", "series": "Added H atoms in amorphous In–Ga–Zn oxide (In:Ga:Zn = 3:1:2), from site to site", "method": "Plane-wave PAW DFT in our DFT code, at the one k-point (¼, ¼, ¼) and at the film's own fixed lattice. r²SCAN found the structures, with the middle of a smooth cutoff at 330 eV in the searches and then at 540 eV. HSE06, DD-PBE0 and HISS are single points at those structures, at 510 eV. DD-PBE0 has 1/ε∞ = 0.26 of exact exchange, by the film's calculated ε∞, and HISS is a double range-separated hybrid. An even number of electrons was relaxed without spin, and then tested for a lower magnetic state in r²SCAN, but in the hybrids only at saddles with a narrow gap. \"HSE06, relaxed\" is no single point, but has each structure converged again in HSE06. At each charge DFT relaxed starting structures about the site, and for a full shell that stayed there a learned potential proposed more. The lowest form at the site was taken, which needn't be the lowest in the cell. Where hops were searched, it then settled, step by step, into any lower minimum that it reaches with its electrons kept, either over less than 0.2 eV or, if that minimum is no hop away, by a way no higher than its lowest hop. Values are for the settled form unless they say otherwise. H was searched throughout one sphere, of radius 3.5 Å about an O, so its forms lie at different places. At +1 it's a hydroxyl. At −1 it was searched as H⁻ on metal, and separately as a hydroxyl beside two electrons that metals trap within 4.2 Å of the H, and a level takes the lower of those in each method unless it says otherwise. That second search mostly began by drawing two metals together as the O between them made way. It had no learned potential, hops or settling, so how fast its form arises is unknown, and charge 0 wasn't started from it. A hop moves an O or H by over 1.5 Å to another site, or changes what an H is bonded to. It keeps any trapped electrons at every minimum and saddle on its way, and in r²SCAN has a barrier back of at least 0.15 eV. Its barrier is r²SCAN's highest saddle over the start, with no zero-point energy or correction for images. Where it has several, those within 0.1 eV of that one were tested too, and some lower ones, as where its prefactor is large. Its rate adds the waiting time over any of them that lengthens the wait by a quarter or more in some method. An untested one may still be the slowest. A rate is along that one way, and counts no time in any minimum but the start. A hop's end may fall further. A single hop may be undone, so these aren't the activation energies of diffusion. Climbing-image nudged elastic bands (NEBs) ran towards the likeliest neighbouring minima. A saddle was sought at each hump, and any that converged was relaxed down both sides, until saddles, or NEBs with no hump, joined the two ends, or a few rounds had run. The lowest hops found are given, with each sort of end in turn. Rates are from harmonic transition-state theory with quantum modes and no thermal expansion, times Skodje and Truhlar's tunnelling factor for a parabolic barrier. A prefactor is one saddle's rate divided by exp(−barrier/kT), so it includes the zero-point energy, which the barrier leaves out. Every method's rate has r²SCAN's prefactor, in which any other mode within 15 cm⁻¹ of zero counts as 15. The modes are the whole cell's, at the lower cutoff. Structures and charges are r²SCAN's. In, Ga and Zn count as bonded to O within 2.65, 2.35 and 2.5 Å, and to H within 2.45, 2.2 and 2.25. A bond to O is broken or made if it passes that by 0.15 Å on both sides. Coordinates are in Å from the O, the vacant site, the H or the middle of two H.", "film's_making": "The film is modelled by 7 cubic, periodic and stoichiometric cells of 168 atoms, with no surface and no hydrogen of their own. A learned potential cooled each from a melt, at 10 K/ps from 1,900 to 700 K, at no pressure. 1 more of this film's cells was dropped for beginning to crystallise. r²SCAN relaxed the cells to zero pressure, though a cube keeps a shear stress of about 1 GPa, and aged them: it put a vacancy (neutral, and +2) or a proton at each O, or a hydride beside each metal atom, relaxed, undid that and relaxed again, and kept any form that was over 0.04 eV lower with no O–O or metal–metal bond. A wider search can still find lower ones. A sputtered or ALD film isn't made so, and its structure may differ.", "known_errors": "At 34 sites r²SCAN's search was repeated with twice the effort and another seed. Of their 50 lowest barriers, 37 stayed within 0.05 eV. The rest moved by a median of 24%, and three several-fold, mostly as the defect began in another form. At the full cutoff and with opposite finite differences, 12 hops' r²SCAN prefactors moved by 0.08 of a decade (root mean square; 20%), but the harmonic approximation itself wasn't tested. Converged again in cells eight times as large, in r²SCAN at the lower cutoff, 61 barriers moved by 0.10 eV (root mean square; 12% of their mean), and most where the defect rearranges the film widely. Nine more had saddles whose filled level lay over r²SCAN's conduction edge or within 0.3 eV of it, and at least four of those ionised. Even with their electrons kept at the defect, the nine fell by 25% on average (17% in HSE06 at those structures), and two by over 75%. At the same structures, 31 r²SCAN barriers differed in VASP by 0.05 eV (root mean square; 6%). Against the RPA at the same structures, 36 barriers of defects with H were on average 12% lower in r²SCAN, and 7 to 8% in HSE06 and DD-PBE0, while HISS's scattered by 12%. For 24 of bare vacancies, the root mean square difference was 5% in HSE06 and DD-PBE0, 10% in r²SCAN and 14% in HISS. ", "lab_check": "We found no measurement of single hops in a film, or of H⁻'s, so only H⁺'s long-range diffusion was tested. For H⁺ in crystalline In₂O₃, HSE06's diffusivity at 450 °C was 6 times the measured one, within our bar of 30 times, but its activation energy was 44% (0.21 eV) too high, which misses our bar of 25%. In amorphous InGaZnO₄, HSE06's diffusivity (a geometric mean of eight cells) was off from four measured ones by a factor of 12 (from the logarithms' root mean square), within the bar of 30, being about 12 times too low at 100 °C and 19 times too high at 400. Its activation energy was 54% (0.44 eV) over the slope through those four, which misses the bar of 25%, and the other methods' were 46 to 68% over. The search was widened after the first comparison, in which HSE06 had a factor of 14 and 61%. The four are from one study, by way of a later paper's figure, of films rich in H whose ratio we took to be 1:1:1, and don't lie on one line: deuterium's slope up to 200 °C is 0.89 eV, and H's from 300 °C is 1.29. In crystalline ZnO, where we set no bar as measured slopes disagree, HSE06's diffusivity at 300 °C was about 85 times two measured ones, which traps may lower. Models of films' anneals and transistors' drift that were built on like calculations have missed their tests against measurements.", "cell": {"atoms": "In36 Ga12 Zn24 O96", "side_Å": 12.87, "film's_density_g/cm³": 6.19}, "site": "cell 2, site 140, an O that was chosen at random, apart from its cell's others", "charges": [{"charge": "+1", "start": {"hydrogen_is": "a hydroxyl", "hydrogen": [{"nearest_O_Å": 1.007, "next_O_Å": 1.53, "between_those_O_Å": 2.53, "nearest_O's_metals": "Zn at 2.01 Å (5 O), Zn at 2.04 Å (4 O), Zn at 2.08 Å (5 O)", "Bader_charge_e": 0.61}]}, "search": "19 relaxations at neighbouring places, 43 NEBs and 52 saddles", "hops": [{"hop": "the proton moves to another O", "saddles_on_the_way": 3, "H_moves_Å": [3.59], "film's_change": {"furthest_move": "Ga by 0.82 Å", "move_over_0.5_Å": "1 Ga", "bonds_broken": "1 Ga–O", "bonds_made": "1 In–O, 2 Ga–O and 1 Zn–O"}, "saddle": {"its_unstable_mode_moves_most": "H", "hydrogen": [{"nearest_O_Å": 1.103, "next_O_Å": 1.37, "between_those_O_Å": 2.44, "nearest_O's_metals": "Ga at 1.87 Å (4 O), Zn at 2.02 Å (5 O), In at 2.37 Å (5 O)", "Bader_charge_e": 0.6}], "atoms_within_3.5_Å_of_the_moving_H_xyz": "H 0.00 0.00 0.00; O -0.83 0.53 0.50; O 1.14 -0.29 -0.70; Zn -0.38 -1.00 -1.73; Ga 0.55 1.71 0.96; Zn 2.38 -0.87 0.69; O 1.78 0.70 1.91; O -1.57 0.62 -2.22; O 1.02 2.54 -0.59; Zn -1.79 0.32 2.27; O -0.64 -2.82 -0.87; O -0.64 -1.64 2.47; In -2.78 1.19 -0.66; Zn 2.65 1.12 -1.14; O 1.85 -2.30 1.78", "imaginary_wavenumber_cm⁻¹": 374}, "end": {"hydrogen_is": "a hydroxyl", "hydrogen": [{"nearest_O_Å": 0.992, "next_O_Å": 1.72, "between_those_O_Å": 2.64, "nearest_O's_metals": "Ga at 1.92 Å (5 O), Zn at 2.07 Å (4 O), In at 2.52 Å (5 O)", "Bader_charge_e": 0.62}]}, "end_over_the_start_eV": {"r²SCAN": 0.33, "HSE06": 0.29, "DD-PBE0": 0.29, "HISS": 0.27, "HSE06, relaxed": 0.29}, "barrier_eV": {"r²SCAN": 0.92, "HSE06": 0.9, "DD-PBE0": 0.9, "HISS": 0.89, "HSE06, relaxed": 0.91}, "barrier's_range_across_methods": {"eV": 0.04, "percent_of_their_mean": 4}, "zero-point_change_eV": -0.06, "rates": {"100 °C": {"prefactor_THz": 3.0, "log10_of_the_rate_per_second": {"r²SCAN": 0.0, "HSE06": 0.3, "DD-PBE0": 0.3, "HISS": 0.5, "HSE06, relaxed": 0.2}, "range_in_decades": 0.5, "H's_rate_over_D's": 2.4}, "250 °C": {"prefactor_THz": 1.7, "log10_of_the_rate_per_second": {"r²SCAN": 3.3, "HSE06": 3.6, "DD-PBE0": 3.5, "HISS": 3.7, "HSE06, relaxed": 3.5}, "range_in_decades": 0.3, "H's_rate_over_D's": 1.9}, "400 °C": {"prefactor_THz": 1.3, "log10_of_the_rate_per_second": {"r²SCAN": 5.2, "HSE06": 5.4, "DD-PBE0": 5.3, "HISS": 5.4, "HSE06, relaxed": 5.3}, "range_in_decades": 0.3, "H's_rate_over_D's": 1.6}}}, {"hop": "the proton moves to another O", "saddles_on_the_way": 2, "at_the_highest": "a rearrangement on the way", "H_moves_Å": [0.58], "film's_change": {"furthest_move": "In by 2.16 Å", "move_over_0.5_Å": "1 In, 1 Ga, 2 Zn and 2 O", "bonds_broken": "4 In–O, 3 Ga–O and 3 Zn–O", "bonds_made": "3 In–O and 1 Ga–O"}, "saddle": {"its_unstable_mode_moves_most": "In", "hydrogen": [{"nearest_O_Å": 1.031, "next_O_Å": 1.48, "between_those_O_Å": 2.49, "nearest_O's_metals": "Zn at 2.06 Å (4 O), Zn at 2.17 Å (4 O), In at 2.28 Å (4 O), Zn at 2.50 Å (5 O)", "Bader_charge_e": 0.6}], "moving_O's_metals": "Ga at 1.96 Å (5 O), In at 2.11 Å (5 O), In at 2.22 Å (4 O), In at 2.29 Å (5 O)", "atoms_within_3.5_Å_of_the_moving_O_xyz": "O 0.00 0.00 0.00; Ga 1.86 0.50 -0.37; In -1.57 0.46 -1.34; In 0.51 -2.13 0.35; In -1.03 1.08 1.74; O 2.26 -1.17 0.62; O -2.52 1.25 0.37; O 1.69 1.00 -2.12; O 0.42 0.18 2.97; O 2.26 1.84 0.82; O -2.22 -1.62 1.47; O -2.13 -1.46 -1.96; O 0.07 2.92 1.87; O -0.96 -3.36 -0.01", "imaginary_wavenumber_cm⁻¹": 46}, "end": {"hydrogen_is": "a hydroxyl", "hydrogen": [{"nearest_O_Å": 1.017, "next_O_Å": 1.51, "between_those_O_Å": 2.52, "nearest_O's_metals": "In at 2.09 Å (5 O), In at 2.15 Å (6 O)", "Bader_charge_e": 0.62}]}, "end_over_the_start_eV": {"r²SCAN": 0.76, "HSE06": 0.62, "DD-PBE0": 0.6, "HISS": 0.37, "HSE06, relaxed": 0.62}, "barrier_eV": {"r²SCAN": 1.14, "HSE06": 1.11, "DD-PBE0": 1.11, "HISS": 1.08, "HSE06, relaxed": 1.12}, "barrier's_range_across_methods": {"eV": 0.05, "percent_of_their_mean": 5}, "zero-point_change_eV": -0.01, "rates": {"100 °C": {"prefactor_THz": 4.8, "log10_of_the_rate_per_second": {"r²SCAN": -2.7, "HSE06": -2.3, "DD-PBE0": -2.3, "HISS": -2.0, "HSE06, relaxed": -2.4}, "range_in_decades": 0.7, "H's_rate_over_D's": 1.2}, "250 °C": {"prefactor_THz": 4.6, "log10_of_the_rate_per_second": {"r²SCAN": 1.7, "HSE06": 2.0, "DD-PBE0": 2.0, "HISS": 2.2, "HSE06, relaxed": 1.9}, "range_in_decades": 0.5, "H's_rate_over_D's": 1.1}, "400 °C": {"prefactor_THz": 4.4, "log10_of_the_rate_per_second": {"r²SCAN": 4.1, "HSE06": 4.3, "DD-PBE0": 4.3, "HISS": 4.5, "HSE06, relaxed": 4.3}, "range_in_decades": 0.4, "H's_rate_over_D's": 1.1}}}, {"hop": "the proton moves to another O", "saddles_on_the_way": 3, "H_moves_Å": [2.82], "film's_change": {"furthest_move": "Ga by 0.99 Å", "move_over_0.5_Å": "1 Ga and 1 O", "bonds_broken": "2 Ga–O", "bonds_made": "1 In–O, 2 Ga–O and 1 Zn–O"}, "saddle": {"its_unstable_mode_moves_most": "H", "hydrogen": [{"nearest_O_Å": 1.022, "next_O_Å": 1.65, "between_those_O_Å": 2.54, "nearest_O's_metals": "Zn at 1.99 Å (3 O), Ga at 2.04 Å (5 O), In at 2.22 Å (6 O)", "Bader_charge_e": 0.63}], "atoms_within_3.5_Å_of_the_moving_H_xyz": "H 0.00 0.00 0.00; O 0.71 0.14 -0.72; O -0.38 -0.88 1.34; Zn 2.01 0.26 0.78; In 0.27 -1.82 -1.66; O -0.81 1.78 1.55; O -1.20 1.76 -1.52; Ga 0.61 1.82 -1.86; Zn -2.09 -1.67 0.75; Ga -1.15 0.38 2.67; O -1.79 -1.98 -1.45; O -3.26 -0.15 -0.14; Zn 0.76 -1.73 2.68; O 2.10 1.85 1.78; In -2.20 2.48 0.20; O 0.59 -3.27 -0.17; O 2.52 -1.29 1.83; O 1.17 3.17 -0.71; O 2.61 -1.88 -1.36", "imaginary_wavenumber_cm⁻¹": 99}, "end": {"hydrogen_is": "a hydroxyl", "hydrogen": [{"nearest_O_Å": 0.982, "next_O_Å": 1.89, "between_those_O_Å": 2.49, "nearest_O's_metals": "Ga at 2.04 Å (5 O), Zn at 2.06 Å (4 O), In at 2.19 Å (6 O)", "Bader_charge_e": 0.62}]}, "end_over_the_start_eV": {"r²SCAN": 0.78, "HSE06": 0.78, "DD-PBE0": 0.78, "HISS": 0.79, "HSE06, relaxed": 0.73}, "barrier_eV": {"r²SCAN": 1.16, "HSE06": 1.17, "DD-PBE0": 1.18, "HISS": 1.24, "HSE06, relaxed": 1.14}, "barrier's_range_across_methods": {"eV": 0.1, "percent_of_their_mean": 8}, "zero-point_change_eV": -0.05, "rates": {"100 °C": {"prefactor_THz": 51.0, "log10_of_the_rate_per_second": {"r²SCAN": -1.9, "HSE06": -2.2, "DD-PBE0": -2.2, "HISS": -3.0, "HSE06, relaxed": -1.7}, "range_in_decades": 1.3, "H's_rate_over_D's": 1.3}, "250 °C": {"prefactor_THz": 40.0, "log10_of_the_rate_per_second": {"r²SCAN": 2.5, "HSE06": 2.3, "DD-PBE0": 2.2, "HISS": 1.7, "HSE06, relaxed": 2.6}, "range_in_decades": 0.9, "H's_rate_over_D's": 1.2}, "400 °C": {"prefactor_THz": 36.0, "log10_of_the_rate_per_second": {"r²SCAN": 4.9, "HSE06": 4.8, "DD-PBE0": 4.7, "HISS": 4.3, "HSE06, relaxed": 5.0}, "range_in_decades": 0.7, "H's_rate_over_D's": 1.1}}}]}, {"charge": "−1", "start": {"hydrogen_is": "H on metal", "hydrogen": [{"nearest_O_Å": 2.399, "its_metals": "Zn at 1.77 Å (4 O), In at 1.88 Å (5 O)", "Bader_charge_e": -0.45}]}, "search": "22 relaxations at neighbouring places, 11 NEBs and 16 saddles", "ionising": "It can give electrons to the conduction band, as it becomes a hydroxyl. In r²SCAN the lowest such way found has its top 1.15 eV over the start. That is only an upper bound, and has no rate, since the band lies well over its true edge at this k-point.", "hops": [{"hop": "H moves among the metals", "saddles_on_the_way": 2, "at_the_highest": "a rearrangement on the way", "H_moves_Å": [2.39], "film's_change": {"furthest_move": "O by 1.99 Å", "move_over_0.5_Å": "5 O", "bonds_broken": "3 In–O and 2 Ga–O", "bonds_made": "2 In–O, 2 Ga–O and 1 Zn–O"}, "saddle": {"its_unstable_mode_moves_most": "O", "hydrogen": [{"nearest_O_Å": 2.496, "its_metals": "In at 1.98 Å (5 O), Zn at 1.99 Å (4 O)", "Bader_charge_e": -0.49}], "moving_O's_metals": "Zn at 1.93 Å (4 O), In at 2.14 Å (6 O), Zn at 2.16 Å (4 O), In at 2.28 Å (5 O)", "atoms_within_3.5_Å_of_the_moving_O_xyz": "O 0.00 0.00 0.00; Zn -1.71 -0.30 0.85; In 0.06 -1.47 -1.55; Zn -0.88 1.60 -1.16; In 2.14 0.75 -0.18; H 1.05 1.60 -1.61; Ga 1.52 -1.97 0.87; O 2.21 -1.28 -0.87; O -2.66 0.59 -0.65; O 2.29 -0.19 1.78; O 0.24 -3.03 -0.11; Ga 0.78 -0.13 3.15; O -0.82 3.15 -0.01; O -2.12 -2.00 1.53; O 0.72 -1.99 2.61; O 0.50 1.79 2.81; O -2.45 1.23 1.97; O 0.14 -0.40 -3.38; O -1.92 -1.83 -2.26", "imaginary_wavenumber_cm⁻¹": 78}, "end": {"hydrogen_is": "H on metal", "hydrogen": [{"nearest_O_Å": 2.414, "its_metals": "Zn at 1.89 Å (4 O), In at 1.98 Å (5 O)", "Bader_charge_e": -0.48}]}, "end_over_the_start_eV": {"r²SCAN": 0.34, "HSE06": 0.33, "DD-PBE0": 0.33, "HISS": 0.34, "HSE06, relaxed": 0.32}, "barrier_eV": {"r²SCAN": 0.52, "HSE06": 0.52, "DD-PBE0": 0.52, "HISS": 0.57}, "barrier's_range_across_methods": {"eV": 0.05, "percent_of_their_mean": 10}, "zero-point_change_eV": -0.05, "rates": {"100 °C": {"prefactor_THz": 66.0, "log10_of_the_rate_per_second": {"r²SCAN": 6.8, "HSE06": 6.8, "DD-PBE0": 6.8, "HISS": 6.1}, "range_in_decades": 0.7, "H's_rate_over_D's": 1.3}, "250 °C": {"prefactor_THz": 51.0, "log10_of_the_rate_per_second": {"r²SCAN": 8.7, "HSE06": 8.7, "DD-PBE0": 8.7, "HISS": 8.2}, "range_in_decades": 0.5, "H's_rate_over_D's": 1.2}, "400 °C": {"prefactor_THz": 46.0, "log10_of_the_rate_per_second": {"r²SCAN": 9.8, "HSE06": 9.8, "DD-PBE0": 9.8, "HISS": 9.4}, "range_in_decades": 0.4, "H's_rate_over_D's": 1.1}}, "notes": ["At the saddle, a run in relaxed HSE06 failed."]}, {"hop": "H moves among the metals", "saddles_on_the_way": 1, "H_moves_Å": [3.57], "film's_change": {"furthest_move": "O by 0.87 Å", "move_over_0.5_Å": "2 O", "bonds_broken": "1 Ga–O", "bonds_made": "2 In–O"}, "saddle": {"its_unstable_mode_moves_most": "H", "hydrogen": [{"nearest_O_Å": 2.289, "its_metals": "Zn at 1.71 Å (4 O), In at 1.90 Å (6 O)", "Bader_charge_e": -0.41}], "atoms_within_3.5_Å_of_the_moving_H_xyz": "H 0.00 0.00 0.00; Zn 0.04 1.27 1.15; In 1.54 0.07 -1.10; O -0.28 -0.28 -2.25; O 1.75 -1.65 0.31; O -1.11 2.19 -0.19; O -0.56 -0.12 2.44; In -1.55 -1.63 -1.32; O 2.04 1.27 1.13; In -2.34 -1.07 1.74; O -3.08 -0.51 -0.33; O -1.56 -2.70 0.57; Ga 3.02 -0.60 1.20; Zn -2.85 1.49 -0.90", "imaginary_wavenumber_cm⁻¹": 162}, "end": {"hydrogen_is": "H on metal", "hydrogen": [{"nearest_O_Å": 2.395, "its_metals": "In at 1.93 Å (5 O), Zn at 1.99 Å (4 O), In at 2.11 Å (5 O)", "Bader_charge_e": -0.46}]}, "end_over_the_start_eV": {"r²SCAN": 0.64, "HSE06": 0.61, "DD-PBE0": 0.61, "HISS": 0.59, "HSE06, relaxed": 0.61}, "barrier_eV": {"r²SCAN": 1.24, "HSE06": 1.26, "DD-PBE0": 1.27, "HISS": 1.34, "HSE06, relaxed": 1.26}, "barrier's_range_across_methods": {"eV": 0.1, "percent_of_their_mean": 8}, "zero-point_change_eV": -0.01, "rates": {"100 °C": {"prefactor_THz": 9.9, "log10_of_the_rate_per_second": {"HSE06": -4.0, "DD-PBE0": -4.2, "HISS": -5.1, "HSE06, relaxed": -4.0}, "range_in_decades": 1.1, "H's_rate_over_D's": 1.0}, "250 °C": {"prefactor_THz": 10.0, "log10_of_the_rate_per_second": {"HSE06": 0.9, "DD-PBE0": 0.8, "HISS": 0.1, "HSE06, relaxed": 0.9}, "range_in_decades": 0.8, "H's_rate_over_D's": 1.0}, "400 °C": {"prefactor_THz": 11.0, "log10_of_the_rate_per_second": {"HSE06": 3.6, "DD-PBE0": 3.5, "HISS": 3.0, "HSE06, relaxed": 3.6}, "range_in_decades": 0.6, "H's_rate_over_D's": 1.0}}, "notes": ["At the saddle, in r²SCAN, the highest filled level lies over the conduction edge or within 0.3 eV of it, so in a larger cell the band may take its electrons."]}]}], "note_on_the_runs": "A run of rough relaxations has up to four, with the time of all and the steps of the longest.", "run_times": ["rough r²SCAN relaxations of a search, in our DFT code, 11 runs (169 atoms): 172 to 591 s each on 8 vCPUs (AMD EPYC).", "rough r²SCAN bands, with their saddles and descents, in our DFT code, 54 runs (169 atoms): 147 to 2,969 s each on 8 vCPUs (AMD EPYC, Intel Xeon).", "r²SCAN saddle search and single point, in our DFT code, 6 runs (169 atoms): 224 to 532 s each on 8 vCPUs (AMD EPYC).", "single points in HSE06, DD-PBE0, HISS, with the search for lower states, in our DFT code, 10 runs (169 atoms): 39 to 113 s each on one H200.", "HSE06 saddle search and single point, in our DFT code, 4 runs (169 atoms): 30 to 72 s each on one H200.", "r²SCAN relaxation and single point, in our DFT code, 5 runs (169 atoms): 175 to 313 s each on 8 vCPUs (AMD EPYC, Intel Xeon).", "HSE06 relaxation and single point, in our DFT code, 5 runs (169 atoms): 23 to 37 s each on one H200.", "the whole cell's rough r²SCAN force constants, by finite differences, in our DFT code, 7 runs (169 atoms): 175 to 198 s each on one H200.", "the whole cell's rough r²SCAN force constants, by finite differences, in our DFT code (169 atoms): 187 s on one H100.", "single points in r²SCAN, HSE06, DD-PBE0, HISS, with the search for lower states, in our DFT code, 2 runs (169 atoms): 45 to 54 s each on one H100."]}